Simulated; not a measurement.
{"reaction": "Y(NMe2)3 + H2O → Y(NMe2)2(OH) + HNMe2", "what": "Exchange of NMe2 in tris(dimethylamido)yttrium with H2O, in the gas", "ligands": {"NMe2": "dimethylamido", "OH": "hydroxo"}, "about": "Each species is calculated as one uncharged molecule in vacuum, in its lowest form found, whatever its form in a real solid, liquid or vapour. Molecules are chosen to fill series, and some have never been made.", "series": ["Exchange of NMe2 in M(NMe2)3 with H2O, in the gas", "Exchange of X in YX3 with H2O, in the gas"], "method": {"program": "The DFT code, in Gaussian basis sets, with all electrons and scalar relativity (X2C).", "structures": "Shapes, conformers and spins were searched with the learned potential OrbMol-v2. The lowest few of each spin were then relaxed in PBE0-D3(BJ), which also gave the harmonic vibrations. That used x2c-TZVPPall on C and H, and the energies' basis on other atoms.", "energies": "Single points on those structures, each with a search for lower electronic states, in x2c-TZVPPall (quadruple zeta from K on) with added diffuse functions, and with no counterpoise correction. Open shells are unrestricted, and so is a singlet where that lowers it. Each species has the spin that is lowest in ωB97M-V, which is the main method. ωB97M(2) is a double hybrid.", "CCSD(T)": "On restricted Hartree–Fock orbitals, in x2c-TZVPPall, plus MP2's change on going to x2c-QZVPPall with added diffuse functions. Hf to Hg instead have cc-pwCVTZ-PP and cc-pwCVQZ-PP, with core potentials. The valence is correlated, with any shells just under it, and the rest is frozen. It isn't extrapolated to a complete basis.", "thermal_terms": "An ideal gas at 1 bar, of rigid rotors with PBE0-D3(BJ)'s unscaled harmonic vibrations. The entropy of modes under about 100 cm⁻¹ is damped by Grimme's formula. Only one conformer counts, so entropies and free energies of floppy molecules are rough. All the methods share these terms, and the spin–orbit shift.", "charges_and_bond_orders": "Intrinsic charges and spin populations come from the DFT code's own form of intrinsic atomic orbitals, and bond orders are Wiberg–Mayer indices in similar orbitals.", "spin_orbit_coupling": "Its shift is that of self-consistent two-component PBE0, in a triple-zeta basis with spin–orbit core potentials on heavy atoms. A light degenerate radical has its first-order lowering instead, and a free F, Cl or Br atom has its hydride's shift plus that lowering (an atom's from the DFT code's built-in PBE atom)."}, "check_against_measurements": "This reaction counts as unchecked, as the check had too few cases like it. On 30 measured exchange enthalpies (nearly all the mean, per ligand, of replacing all of a centre's halides, methyls or hydrides with HF or water), ωB97M-V is off by a mean of 5 kJ/mol (11%), and passes the marks that were set beforehand.", "check_of_the_search": "Of 139 random reactions that were searched again, with 2.5 times the effort and other random starts, 0 of 263 species and 2 of 32 saddles came out over 4 kJ/mol lower. The largest fall in a barrier was 41 kJ/mol (13%). The reaction enthalpies moved by a mean of 0.1 kJ/mol (0.04%). That leaves out 1 whose repeat hadn't ended.", "products_less_reactants": {"enthalpy_at_298_K_kJ_per_mol": {"ωB97M-V": -80.1, "PBE0-D3(BJ)": -72.0, "r²SCAN-D4": -75.2, "ωB97M(2)": -78.3, "CCSD(T)": -73.2}, "agreement": "The 5 values agree on its sign. They span 8 kJ/mol, or 10% of ωB97M-V's.", "its_parts_kJ_per_mol": {"ωB97M-V electronic energy": -83.3, "spin–orbit shift": 0.0, "PBE0-D3(BJ) zero-point energy": 6.2, "heating to 298 K": -3.0}, "PBE0-D3(BJ)_entropy_at_298_K_J_per_mol_K": 34, "ωB97M-V_Gibbs_energy_at_1_bar_kJ_per_mol": {"298 K": -90, "500 K": -98, "700 K": -105}, "D3(BJ)_dispersion's_part_of_PBE0's_value_kJ_per_mol": 9.0}, "barrier": {"path": "One step, in the reactant's spin, in which one molecule of the co-reactant binds to the centre, and passes a hydrogen to the leaving ligand's donor atom. No other mechanism was searched, and one may be faster. Any complex of the two reactants isn't calculated here. Where a Lewis acid meets a base such as NH3 or H2O, the barrier from their complex can be higher by 100 kJ/mol or more.", "no_result": "In 32 tries the learned potential OrbMol-v2 found no saddle point that joins these reactants and products. That doesn't show that there is none."}, "species": [{"species": "Y(NMe2)3", "name": "tris(dimethylamido)yttrium", "formula": "C6H18N3Y", "spin": "singlet", "starts_relaxed": {"by the learned potential": 32, "by DFT, until clearly higher": 1}, "in_PBE0-D3(BJ)": {"bonds_to_the_centre": [{"ligand": "NMe2", "count": 3, "distances_Å": {"Y–N": 2.154}, "bond_order": 0.89, "relaxed_force_constant_N_per_m": 215, "ligand's_intrinsic_charge_e": -0.42}], "angles_degrees": {"N–Y–N": [120]}, "centre's_charge_e": {"intrinsic": 1.27, "Bader": 2.08}, "dipole_moment_D": 0.42, "highest_filled_level_eV": -5.44, "orbital_gap_eV": 4.24, "zero_point_energy_kJ_per_mol": 634.8, "entropy_at_298_K_J_per_mol_K": 525, "strongest_harmonic_infrared_bands_[cm⁻¹,km/mol]": [[975, 390], [1209, 173], [2944, 908], [2968, 361], [3037, 180]], "atoms_Å": "Y 0.000 0.000 0.000; C -3.161 -0.317 0.904; N -2.152 -0.033 -0.080; C -2.758 0.296 -1.346; H -3.844 0.535 1.057; H -3.791 -1.177 0.625; H -2.713 -0.544 1.876; H -3.384 -0.521 -1.738; H -1.997 0.501 -2.111; H -3.401 1.189 -1.290; C 0.235 -1.444 2.709; N 1.023 -0.693 1.764; C 2.375 -0.550 2.233; H 0.172 -0.955 3.694; H -0.795 -1.576 2.352; H 0.638 -2.455 2.882; H 2.978 0.033 1.531; H 2.878 -1.522 2.367; H 2.425 -0.035 3.205; C 0.723 1.732 -2.718; N 1.115 0.939 -1.584; C 2.547 0.784 -1.543; H -0.361 1.875 -2.745; H 1.017 1.271 -3.674; H 1.179 2.735 -2.701; H 2.856 0.167 -0.688; H 2.942 0.290 -2.445; H 3.077 1.746 -1.450"}}, {"species": "H2O", "name": "water", "formula": "H2O", "smiles": "O", "spin": "singlet"}, {"species": "Y(NMe2)2(OH)", "name": "bis(dimethylamido)(hydroxo)yttrium", "formula": "C4H13N2OY", "spin": "singlet", "starts_relaxed": {"by the learned potential": 32, "by DFT, until clearly higher": 1}, "in_PBE0-D3(BJ)": {"bonds_to_the_centre": [{"ligand": "NMe2", "count": 2, "distances_Å": {"Y–N": 2.154}, "bond_order": 0.87, "relaxed_force_constant_N_per_m": 214, "ligand's_intrinsic_charge_e": -0.44}, {"ligand": "OH", "count": 1, "distances_Å": {"Y–O": 2.028}, "bond_order": 0.93, "relaxed_force_constant_N_per_m": 290, "ligand's_intrinsic_charge_e": -0.48}], "angles_degrees": {"N–Y–N": [121], "N–Y–O": [119, 120]}, "centre's_charge_e": {"intrinsic": 1.35, "Bader": 2.15}, "dipole_moment_D": 0.36, "highest_filled_level_eV": -5.55, "orbital_gap_eV": 4.31, "zero_point_energy_kJ_per_mol": 454.7, "entropy_at_298_K_J_per_mol_K": 476, "strongest_harmonic_infrared_bands_[cm⁻¹,km/mol]": [[602, 200], [978, 234], [2945, 514], [2971, 245], [3058, 162]], "atoms_Å": "Y 0.000 0.000 0.000; C -0.607 -1.734 -2.551; N -0.935 -1.557 -1.158; C -1.910 -2.527 -0.736; H -1.486 -1.620 -3.205; H 0.135 -0.997 -2.878; H -0.187 -2.731 -2.760; H -2.164 -2.401 0.322; H -1.551 -3.562 -0.859; H -2.850 -2.451 -1.305; C 0.140 1.325 2.863; N -0.493 0.297 2.075; C -1.445 -0.439 2.865; H 0.683 0.913 3.728; H -0.586 2.051 3.263; H 0.864 1.888 2.265; H -2.243 0.206 3.266; H -1.932 -1.221 2.272; H -0.976 -0.935 3.730; O 1.372 1.211 -0.873; H 2.018 1.763 -1.300"}}, {"species": "HNMe2", "name": "dimethylamine", "formula": "C2H7N", "smiles": "CNC", "spin": "singlet"}], "run_times": ["search over shapes, conformers and spins, with the learned potential OrbMol-v2, 4 runs (3 to 28 atoms): 13 to 278 s each on 4 vCPUs (AMD EPYC).", "PBE0-D3(BJ) relaxations and vibrations, in the DFT code (28 atoms): 304 s on 16 vCPUs (AMD EPYC).", "single points in four functionals, with PBE0's charges and bond orders, in the DFT code (28 atoms): 166 s on 16 vCPUs (AMD EPYC).", "PBE0-D3(BJ) relaxations and vibrations, in the DFT code, 2 runs (3 to 10 atoms): 7 to 17 s each on 4 vCPUs (AMD EPYC).", "single points in four functionals, with PBE0's charges and bond orders, in the DFT code, 2 runs (3 to 10 atoms): 13 to 28 s each on 4 vCPUs (AMD EPYC).", "PBE0-D3(BJ) relaxations and vibrations, in the DFT code (21 atoms): 236 s on 8 vCPUs (AMD EPYC).", "single points in four functionals, with PBE0's charges and bond orders, in the DFT code (21 atoms): 210 s on 8 vCPUs (AMD EPYC).", "PBE0 single points without and with spin–orbit coupling, in the DFT code, 2 runs (21 to 28 atoms): 18 to 29 s each on 8 vCPUs (AMD EPYC).", "CCSD(T) in a triple-zeta basis, and MP2 in a quadruple-zeta one, in the DFT code (28 atoms): 44 s on one H200.", "PBE0 single points without and with spin–orbit coupling, in the DFT code, 2 runs (3 to 10 atoms): 3 to 4 s each on 4 vCPUs (AMD EPYC).", "CCSD(T) in a triple-zeta basis, and MP2 in a quadruple-zeta one, in the DFT code (3 atoms): 3 s on 4 vCPUs (AMD EPYC).", "CCSD(T) in a triple-zeta basis, and MP2 in a quadruple-zeta one, in the DFT code (21 atoms): 600 s on 32 vCPUs (Intel Xeon).", "CCSD(T) in a triple-zeta basis, and MP2 in a quadruple-zeta one, in the DFT code (10 atoms): 11 s on 8 vCPUs (AMD EPYC).", "search for the saddle point, with the learned potential OrbMol-v2 (31 atoms): 1,292 s on 4 vCPUs (AMD EPYC)."]}